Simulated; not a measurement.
{"step": "NH3* + I* → NH2* + HI*", "face": "CoAl(110)", "about": "Part of a network of reactions for the thermal atomic layer deposition of CoAl on itself. The slab was cut from the crystal at rev-vdW-DF2's lattice (a = 2.839 Å), and is 6.2 Å thick, with its lowest 50% of atoms held and Al and Co outermost. It's the face that NiAl and RhAl have lowest in rev-vdW-DF2, and its surface energy is 5% above that of CoAl's own lowest, (210), at the middle of the film's range of chemical potentials. In rev-vdW-DF2's tests of this slab with Cl, CO and an adatom, a finer k-mesh than the energies' moved an energy of adsorption by up to 0.02 eV (0.8%), a wider cell (where the site was the same) by 0.006 eV (0.3%), and more held layers by 0.04 eV (1.9%), where the percentages are of those energies' mean size. The clean slab has no moment in rev-vdW-DF2, but r²SCAN+rVV10 has a magnetic state that is 41 meV an atom lower, which isn't used.", "method": "Plane-wave PAW DFT in our DFT code. rev-vdW-DF2 made the structures and vibrations, from starts that learned potentials proposed, and r²SCAN+rVV10, optB88-vdW and RPBE are single points on those structures. optB88-vdW is close kin to rev-vdW-DF2, so their agreement shows little, and RPBE has no dispersion, so it binds large fragments too weakly. A star marks what is adsorbed. Each fragment is alone in its cell on a clean face, where a film that grows is crowded and rough. Energies are electronic, with no zero-point energy unless they say so. The slab is Al32Co32, with its lowest 32 atoms held, in a cell of 0.91 nm² by 22.5 Å, with a dipole correction. Its k-mesh is 2×2 shifted for structures and 3×3 shifted for energies, which are extrapolated from a Gaussian smearing of 0.2 eV. Each energy had a search for lower electronic states. rev-vdW-DF2's also tested for a magnet, and the other methods have spin only where it found one. Wavenumbers are with the slab held still, so by the reduced mass the stretch of a bond to one of its atoms is too low, by up to about half where that atom is much the lighter. Reactants and products are each at their lowest found, and apart, from runs that aren't among those timed here. Atoms count as bonded within 1.22 times the sum of their covalent radii plus 0.1 Å, and hollows of different stacking aren't told apart.", "search": "The learned potential PET-MAD began 18 scans and 40 guesses with the bonds half made, and refined the lowest, which it also tried at 24 other places. Another learned potential climbed from 32 copies of the lowest tops. DFT tried 2 of the lowest paths, and a lower one may exist. Moves between sites and conformers are taken to be faster than the step. One calculator jumped between all these structures, which is the likely cause of any warning on its trajectory's energy.", "known_errors": ["Against 15 barriers of small molecules on Ru, Rh, Ir and NiAl, derived from measurements (three are those of functionals that match molecular beams, one of them RPBE), the mean absolute error was 0.41 eV (46% of the mean size) in rev-vdW-DF2, 0.50 (55%) in r²SCAN+rVV10, 0.35 (39%) in optB88-vdW and 0.16 (18%) in RPBE. On average rev-vdW-DF2 put the 7 from the gas 0.56 eV (77%) too low, the 5 splittings on the surface 0.29 eV (31%) too low and the 3 recombinations 0.28 eV (22%) too high. In rev-vdW-DF2, 29 differences between them of over 0.2 eV (0.87 on average) were 58% off, and 86% had the right sign. So rev-vdW-DF2 missed our pass mark (0.2 eV and 25%, with differences under 50% off and 85% right in sign). RPBE met it. Trends between faces are barely tested. No measured case had a halogen, a precursor or a large ligand, or was on Mo or a silicide.", "A random 162 steps were searched again on PET-MAD alone, about three times as hard and from another seed. In rev-vdW-DF2 its top was over 0.1 eV lower (about 14% of a typical barrier) in 24, and that much higher in 11. Only 10 of the lower ones were converged saddles that lead to the products, and those were at most 0.5 eV lower.", "As a test of the program alone, VASP made r²SCAN+rVV10 single points on the same structures for 1099 steps of smaller fragments without spin. Its barriers differed from our DFT code's by a mean 0.004 eV (0.6% of their mean size), and by at most 0.03."], "outcome": "The top is a saddle that was converged on DFT's forces, with a negative curvature along its mode. DFT relaxations from its two sides gave the structures before and after it. Those could stop at 0.05 eV/Å, so either may be a shelf and no true minimum.", "top_above_the_reactants_eV": {"rev-vdW-DF2": 1.97, "r²SCAN+rVV10": 2.13, "optB88-vdW": 1.92, "RPBE": 2.08, "range": "0.21 eV, 10% of their mean size (0.21 eV without RPBE)"}, "reaction_energy_eV": {"rev-vdW-DF2": 1.84, "r²SCAN+rVV10": 2.02, "optB88-vdW": 1.77, "RPBE": 1.9, "range": "0.25 eV, 13% of their mean size (0.25 eV without RPBE)", "signs": "agree"}, "rates": {"about": "By transition-state theory, at kT/h over the highest in free energy of the top and the two sides, with no tunnelling, diffusion or count of equivalent paths. Where two fragments meet, a constant is per site, and is to be multiplied by both coverages. The adsorbate's atoms vibrate harmonically on a rigid slab, with imaginary modes and those under 50 cm⁻¹ raised to that, which understates the entropy of what is loosely bound.", "°C": [200, 300, 400], "forward": {"rev-vdW-DF2_zero_point_change_to_the_top_eV": -0.19, "rev-vdW-DF2_prefactor_over_the_top_at_300_°C_per_s": "8.0e+11", "log10_rate_constant_per_s": {"rev-vdW-DF2": [-7.0, -3.7, -1.4], "r²SCAN+rVV10": [-8.8, -5.1, -2.6], "optB88-vdW": [-6.5, -3.3, -1.0], "RPBE": [-8.3, -4.7, -2.2], "range": [2.3, 1.8, 1.6], "range_without_RPBE": [2.3, 1.8, 1.6]}}, "backward": {"rev-vdW-DF2_zero_point_change_to_the_top_eV": -0.02, "rev-vdW-DF2_prefactor_over_the_top_at_300_°C_per_s": "1.9e+12", "log10_rate_constant_per_s": {"rev-vdW-DF2": [11.1, 11.3, 11.5], "r²SCAN+rVV10": [11.3, 11.5, 11.6], "optB88-vdW": [11.0, 11.2, 11.4], "RPBE": [10.6, 10.9, 11.1], "range": [0.7, 0.6, 0.5], "range_without_RPBE": [0.3, 0.3, 0.2]}}}, "in_rev-vdW-DF2": {"apart": {"NH3*": "N to 1 Co", "I*": "I to 2 Al and 2 Co", "HI*": "I to 1 Co", "NH2*": "N to 1 Al and 1 Co"}, "along_the_path": {"before": {"eV_against_the_top_on_the_structures_mesh": -1.79, "parting_N1–H2_Å": 1.03, "forming_H2–I5_Å": 3.27, "bonded": "N to 1 Al; I to 2 Al and 2 Co"}, "top": {"eV_against_the_top_on_the_structures_mesh": 0.0, "parting_N1–H2_Å": 1.86, "forming_H2–I5_Å": 1.73, "bonded": "N to 1 Al and 1 Co; I to 1 Co"}, "after": {"eV_against_the_top_on_the_structures_mesh": -0.12, "parting_N1–H2_Å": 3.76, "forming_H2–I5_Å": 1.68, "bonded": "N to 1 Al and 1 Co; I to 1 Co"}}, "at_the_top": {"bonds_to_the_slab_Å": {"N1–Al(s)": [1.98], "N1–Co(s)": [2.12], "I5–Co(s)": [2.58]}, "own_bonds_Å": {"N1–H3": 1.03, "N1–H4": 1.02, "H2–I5": 1.73}, "bader_charge_e": -0.57, "bader_charges_e": {"N1": -1.32, "H2": 0.05, "H3": 0.36, "H4": 0.36, "I5": -0.01}, "work_function_eV": {"clean": 5.0, "with_it": 4.2}, "d_band_centre_of_the_bonded_atoms_when_clean_eV": -0.72, "largest_move_of_a_slab_atom_Å": 0.13, "wavenumbers_cm-1": "207i 31 93 100 171 371 432 538 612 697 790 1464 1495 3322 3410", "structure_Å": "N1 0.00 0.00 1.58; H2 1.66 -0.09 2.42; H3 -0.30 -0.79 2.17; H4 -0.21 0.87 2.08; I5 3.38 -0.08 2.50; Al(s) 1.15 -0.10 -0.03; Co(s) -1.29 0.01 -0.10; Co(s) 3.62 -0.08 -0.08"}}, "run_times": ["a search for a fragment's poses with the learned potential PET-MAD (68 atoms): 87 s on 16 vCPUs (AMD EPYC).", "a search for a step's saddles with the learned potential PET-MAD (69 atoms): 702 s on 16 vCPUs (AMD EPYC).", "rev-vdW-DF2 search for a saddle and its ends in our DFT code, with the learned potential PET-MAD choosing the steps (69 atoms): 340 s on 16 vCPUs (AMD EPYC).", "rev-vdW-DF2 relaxation of a slab in our DFT code (64 atoms): 17 s on 16 vCPUs (AMD EPYC).", "rev-vdW-DF2 single point on a slab in our DFT code, with a search for lower electronic states, 3 runs (64 to 69 atoms): 11 to 353 s each on 16 vCPUs (AMD EPYC).", "r²SCAN+rVV10 single point on a slab in our DFT code, with a search for lower electronic states, 2 runs (64 to 69 atoms): 62 to 181 s each on 16 vCPUs (AMD EPYC).", "optB88-vdW single point on a slab in our DFT code, with a search for lower electronic states, 2 runs (64 to 69 atoms): 23 to 39 s each on 16 vCPUs (AMD EPYC).", "RPBE single point on a slab in our DFT code, with a search for lower electronic states, 2 runs (64 to 69 atoms): 15 to 33 s each on 16 vCPUs (AMD EPYC, Intel Xeon).", "searches for saddles and their ends with a learned potential, and not DFT (69 atoms): 17 s on one shared H100.", "rev-vdW-DF2 force constants of an adsorbate by finite differences in our DFT code (69 atoms): 342 s on 16 vCPUs (AMD EPYC)."]}